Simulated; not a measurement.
{"formula": "Y6BiAs3Se2", "space_group": "C2/m", "property": "optical response and colour of a metal", "method": {"name": "r²SCAN+rVV10", "program": "dft", "known_error": "In our tests on 21 metals, its reflectance near 633 nm missed the measured one by 4 percentage points in the median, but by 19 to 28 in copper, TiN and AuAl₂, and in an earlier test by 38 in VN."}, "notes": ["The spectrum is that of independent particles, without local fields or spin–orbit coupling. The free electrons' damping isn't calculated, but taken as 0.1 eV. The transitions between bands are smeared by 0.1 eV, and their lifetimes, which would smooth peaks and dips, are left out.", "A reflectance is a flat surface's at normal incidence, and the colour is that of its mirror reflection in daylight. They and ε are means over polarisations. The film is free-standing and has that mean ε, and the sunlight is AM1.5G. The sphere is far smaller than the wavelength, and a value for a range is a mean over photon energy.", "The lowest plasmon is taken as the first energy at which ε₁ rises through zero with an ε₂ under 2, or under 5 if that zero is sharp. The strongest peak of energy loss can lie far higher. Over 8 eV ε₁ often grazes zero, so the plasmon can be many eV wide, and another zero could have counted. Its energy hasn't been tested against measurement."], "values": {"unscreened_plasma_energy_of_free_electrons_eV": 3.93, "least_unscreened_plasma_energy_over_polarisations_eV": 3.72, "polarisation_of_plasmon_and_onset": "none, as they are those of the mean ε", "lowest_plasmon_eV": 16.32, "interband_onset_eV": null, "reflectance_percent": {"450 nm": 33, "550 nm": 28, "633 nm": 25, "650 nm": 25}, "permittivity_at_633_nm": {"ε1": 6.4, "ε2": 4.8}, "interband_ε2": {"0.5 eV": 4.8, "0.75 eV": 1.6, "1 eV": 2.1, "1.25 eV": 2.2, "1.5 eV": 3.0, "2 eV": 4.6, "3 eV": 8.8, "5 eV": 8.8}, "colour_CIELAB": {"L*": 60, "a*": 0, "b*": -7, "C*": 7}, "sunlight_absorbed_by_an_opaque_piece_percent": 63, "daylight_through_a_10_nm_film_percent": 55, "width_of_hyperbolic_range_eV": 0.0, "absorption_of_a_small_sphere_in_water_um2_per_um3": {"400 to 700 nm": 9.9, "700 to 1350 nm": 15}, "mean_interband_ε2_from_800_to_2500_nm": 2.3}, "structure": {"cell": {"a": 18.117, "b": 4.139, "c": 8.335, "beta": 103.76}, "sites": [["Y", "4i", 0.1644, 0, 0.5902], ["Y", "4i", 0.1729, 0, 0.078], ["Y", "4i", 0.4982, 0, 0.2655], ["Bi", "2a", 0, 0, 0], ["As", "2c", 0, 0, 0.5], ["As", "4i", 0.3337, 0, 0.1689], ["Se", "4i", 0.3313, 0, 0.6637]], "relaxed_in": "r²SCAN+rVV10", "starting_structure": "a calculated one from the Alexandria database"}, "ground_state": {"method": "r²SCAN+rVV10", "program": "dft", "energy_above_hull_meV_per_atom": 27, "magnetic_order": "none"}, "notes_on_the_results": {"notes": ["The free electrons' plasma energy is 3.93 eV (4.1 along b, 4.0 at 47° from a and 3.7 at 33° from c). The mean ε₁ first rises through zero at 1.23 eV, but with an ε₂ of 3.0 that is too damped to count as a plasmon. With such a loss a zero counts only if its width is under a fifth of its energy, and this one's width is 0.30 eV, which depends on the assumed damping. The lowest zero that is sharp, or has little loss, is the plasmon at 16.32 eV.", "Up to 8 eV, the mean ε₂ of the transitions between bands has a local peak of 9.2 at 4.6 eV. It is already over 1 at 0.3 eV, the lowest energy that is looked at, so no onset is given. A clear window, in which it stays under 1 just above the plasmon, is looked for only where the plasmon lies under 5 eV.", "At 633 nm, depending on the polarisation, the reflectance runs from 24 to 28%, a contrast of 4 points.", "Between 0.5 and 5 eV, a small sphere of it in water absorbs with its most prominent peak at 1.13 eV, where its cross-section for each volume is 30 μm² per μm³ and ε is −3.5 + 2.5i for the polarisation that absorbs most. By 5 eV that cross-section has risen further, to 41. The sphere's plasmon needs ε₁ near −3.5 and a small ε₂.", "From 6.09 eV to 6.51 eV, ε₁ is negative for one polarisation and positive for another, and that is the widest of several such stretches. But to count as hyperbolic it has to be larger in size than ε₂ in both, and no such range is 0.05 eV wide. Within that stretch it comes nearest at 6.26 eV, where ε is −0.51 + 7.8i along a and 0.48 + 7.7i perpendicular to the ab plane."]}, "run_times": {"this_property": ["r²SCAN+rVV10 single point with independent-particle optics (12 atoms, 240 k-points, 120-point k-mesh for the optics, 194 bands, k·p interpolation between the k-points): 85 s on 16 vCPUs (AMD EPYC)."]}}